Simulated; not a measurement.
{"formula": "CaGeO3", "space_group": "Pnma", "property": "point defect", "of": {"defect": "interstitial Ca"}, "method": {"name": "r²SCAN supercell at one k-point, searched from several starting structures in PBEsol, relaxed in VASP, given its energies by single points in our DFT code, corrected for its size, and set against HSE06's band edges", "program": "VASP 6.6.1 for the supercells' structures, with our DFT code for their energies, our DFT code for the band edges and the permittivity, and pydefect 0.10.1 for the correction", "known_error": "This sort of defect wasn't checked systematically, but donors' levels deeper than 0.1 eV were 0.4 eV from measured ones on average, and anion vacancies' 0.6 eV; formation energies were 0.5 eV off for Schottky and Frenkel pairs, nearly all in halides, and a like calculation of neutral oxygen vacancies was 0.8 eV off. All those tests but the oxygen vacancies' had VASP's energies for the supercells, and not our DFT code's. The cells weren't relaxed again in our DFT code, which would usually change the energies only slightly."}, "notes": ["Charges from +2 to 0 were calculated, in a supercell of 80 atoms whose images lie 10.5 Å apart. There, at one mean-value k-point, away from Γ, VASP relaxed six defect structures with PBEsol, and then, with r²SCAN, the best at each charge that the defect held. A relaxation stops, often at its first step in the second functional, once it is predicted to gain under 4 meV more in the first or 8 meV in the second, and that gain is counted. One that runs out of steps may have up to 50 meV left. The size correction (after Kumagai and Oba) uses a static permittivity of 17.1 to 19.0 by axis.", "Only its likeliest places were calculated, so a lower one may have been missed. Only the nearest neighbours are listed, so longer bonds may be left out. HSE06 often makes so wide a gap too narrow, by a few tenths of an eV or, in the widest, by over 2 eV, so levels may lie further from one edge or both than is given, and one just inside the true gap may be missed. The edges' error also passes into the formation energies of charged states, and of those with a shallow or localised carrier.", "The remaining notes are on the crystal's structure and ground state.", "A real form can lie above another if it is made at high pressure or temperature. DFT can also misrank two forms, as r²SCAN puts rutile above anatase, and hcp Co above bcc.", "The gap in r²SCAN is typically 20 to 30% too narrow, by our tests."], "caution": "Some of these results are doubtful; see the notes after them.", "values": {"host_band_gap_eV": 3.88, "stable_charges": [2, 1, 0], "further_charges_may_be_stable": true, "transition_levels": [{"charges": "+2/+1", "above_valence_band_eV": 3.8, "below_conduction_band_eV": 0.09, "kind": "shallow donor"}, {"charges": "+1/0", "above_valence_band_eV": 3.86, "below_conduction_band_eV": 0.02, "kind": "shallow donor"}], "formation_energy_with_fermi_level_at_valence_band_top_eV": {"+2": 0.98, "+1": 4.78, "0": 8.64}, "formation_energy_with_fermi_level_in_mid_gap_eV": 4.87, "growth_for_these_energies": {"favours_the_defect": "most", "chemical_potentials_from_elements_at_0_K_eV": {"Ca": -4.17}, "in_equilibrium_with": ["the phases into which the crystal would decompose, in its place", "elemental Ge", "solid CaGe₂O₅ from the Materials Project", "solid Ca₂GeO₄ from the Materials Project"]}, "opposite_growth": {"chemical_potentials_from_elements_at_0_K_eV": {"Ca": -5.89}, "in_equilibrium_with": ["the phases into which the crystal would decompose, in its place", "O₂ gas at 1000 K and 1 bar", "solid CaGe₂O₅ from the Materials Project", "solid Ca₂GeO₄ from the Materials Project"], "adds_to_formation_energy_eV": 1.72}}, "structure": {"cell": {"a": 5.285, "b": 7.449, "c": 5.261}, "sites": [["Ca", "4c", 0.035, 0.25, 0.493], ["Ge", "4a", 0, 0, 0], ["O", "4c", 0.4882, 0.25, 0.5676], ["O", "8d", 0.2145, 0.5351, 0.7136]], "relaxed_in": "r²SCAN", "starting_structure": "a calculated one from the Materials Project"}, "ground_state": {"method": "r²SCAN", "program": "our DFT code", "energy_above_hull_meV_per_atom": 65, "magnetic_order": "none"}, "notes_on_the_results": {"notes": ["Aligned by the mean electrostatic potential, HSE06's valence-band top lies 0.83 eV below r²SCAN's, and its conduction-band bottom 0.21 eV above r²SCAN's, whose gap is 2.85 eV with the supercell's settings. Unless it is said below, a deep level stays put while those edges move, so its depth changes by that edge's shift.", "The formation energies and levels are from single points in our DFT code with r²SCAN, at the same k-point, on the structures that VASP relaxed: the perfect cell's and the defect's at a charge of +2. The elements' energies are our DFT code's too, as the chemical potentials are. The structures, the spins, the orbitals that decide which states count and the band masses are VASP's. So are r²SCAN's own gap and band edges above.", "The level (+2/+1) is shallow: no deeper state of its electron was found by a search that began in PBEsol, and a hydrogen-like model with a calculated band mass of 0.51 free-electron masses binds it by roughly 0.086 eV. The level (+1/0) is shallow: no deeper state of its electron was found by a search that began in PBEsol, and a hydrogen-like model with a calculated band mass of 0.51 free-electron masses binds it by roughly 0.021 eV.", "At a charge of +2, it has 6 O at 2.11 to 2.39 Å and 1 Ca at 2.29 Å, and one Ca atom has moved 1.0 Å away from it.", "These energies put the crystal 56 meV per atom above its competing phases of other formulas, so it is taken as level with them, which narrows the chemical potentials' range or fixes them. From its element at 0 K, whatever else that would form, it costs 4.17 eV less.", "No run was made at a negative charge, since the search stops where PBEsol shows no level of the defect's own for more electrons, so such a state isn't ruled out.", "O₂ is taken as no richer than at 1000 K and 1 bar, and all else is at 0 K. No growth is in equilibrium with so unstable a crystal. Its own atoms' chemical potentials are on average 0.06 eV higher than those that are used, and one element's may be many times that, which would shift the formation energies, but not the levels.", "The remaining notes are on the crystal's structure and ground state.", "The crystal lies 65 meV per atom above another structure of this formula, one from the Materials Project in space group I4_1/a."]}, "run_times": {"this_property": ["Our DFT code, r²SCAN single point, 3 runs: from 9 s (20 atoms, 54 k-points) to 47 s (81 atoms, 1 k-point, charged cell) on 4 vCPUs, summing to 82 s.", "Our DFT code, HSE06 single point (20 atoms, 54 k-points): 46 s on 16 vCPUs (AMD EPYC).", "Our DFT code, r²SCAN single point with band energies (20 atoms, 96 k-points, bands at 4 k-points): 15 s on 4 vCPUs (AMD EPYC).", "Our DFT code, r²SCAN DFPT Γ-point phonons, permittivity and Born charges with their ground state (20 atoms, 72 k-points, further k-points of its own for the field's response): 61 s on 16 vCPUs (AMD EPYC).", "pydefect, finite-size charge corrections, 7 runs: 2 s each on 4 vCPUs, summing to 14 s.", "Its runs, timed or not, include those on the perfect crystal, and any on an element, but not those behind its hull of competing phases."]}}